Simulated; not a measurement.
{"formula": "Y2AsSe", "space_group": "P4/mmm", "property": "optical response and colour of a metal", "method": {"name": "r²SCAN", "program": "dft", "known_error": "In our tests on 21 metals, its reflectance near 633 nm missed the measured one by 4 percentage points in the median, but by 19 to 28 in copper, TiN and AuAl₂, and in an earlier test by 38 in VN."}, "notes": ["The spectrum is that of independent particles, without local fields or spin–orbit coupling. The free electrons' damping isn't calculated, but taken as 0.1 eV. The transitions between bands are smeared by 0.1 eV, and their lifetimes, which would smooth peaks and dips, are left out.", "A reflectance is a flat surface's at normal incidence, and the colour is that of its mirror reflection in daylight. They and ε are means over polarisations. The film is free-standing and has that mean ε, and the sunlight is AM1.5G. The sphere is far smaller than the wavelength, and a value for a range is a mean over photon energy. The dip is the lowest clear local minimum from 390 to 750 nm, and its place is only rough.", "The lowest plasmon is taken as the first energy at which ε₁ rises through zero with an ε₂ under 2, or under 5 if that zero is sharp. The strongest peak of energy loss can lie far higher. Over 8 eV ε₁ often grazes zero, so the plasmon can be many eV wide, and another zero could have counted. Its energy hasn't been tested against measurement."], "structure": {"cell": {"a": 4.094, "c": 5.781}, "sites": [["Y", "1a", 0, 0, 0], ["Y", "1d", 0.5, 0.5, 0.5], ["As", "1b", 0, 0, 0.5], ["Se", "1c", 0.5, 0.5, 0]], "relaxed_in": "r²SCAN", "starting_structure": "a calculated one, made by putting other elements into a structure from the Materials Project or the Crystallography Open Database and relaxing it with the learned potential PET-OMat"}, "values": {"unscreened_plasma_energy_of_free_electrons_eV": 4.84, "polarisation_of_plasmon_and_onset": "none, as they are those of the mean ε", "lowest_plasmon_eV": 16.69, "interband_onset_eV": null, "reflectance_percent": {"450 nm": 26, "550 nm": 21, "633 nm": 15, "650 nm": 13}, "permittivity_at_633_nm": {"ε1": 3.5, "ε2": 2.5}, "dip_in_reflectance": {"wavelength_nm": 690, "reflectance_percent": 11}, "interband_ε2": {"0.5 eV": 7.4, "0.75 eV": 4.3, "1 eV": 1.7, "1.25 eV": 0.88, "1.5 eV": 1.3, "2 eV": 2.4, "3 eV": 5.8, "5 eV": 8.0}, "colour_CIELAB": {"L*": 52, "a*": -3, "b*": -9, "C*": 10}, "sunlight_absorbed_by_an_opaque_piece_percent": 54, "daylight_through_a_10_nm_film_percent": 67, "width_of_hyperbolic_range_eV": 0.0, "absorption_of_a_small_sphere_in_water_um2_per_um3": {"400 to 700 nm": 11, "700 to 1350 nm": 25}, "mean_interband_ε2_from_800_to_2500_nm": 2.4}, "ground_state": {"method": "r²SCAN", "program": "dft", "energy_above_hull_meV_per_atom": 10, "magnetic_order": "none"}, "notes_on_the_results": {"notes": ["The free electrons' plasma energy is 4.84 eV (4.8 across c and 4.9 along c). The mean ε₁ first rises through zero at 1.65 eV, but with an ε₂ of 2.4 that is too damped to count as a plasmon. With such a loss a zero counts only if its width is under a fifth of its energy, and this one's width is 0.56 eV. The lowest zero that is sharp, or has little loss, is the plasmon at 16.69 eV. By axis, the lowest plasmons are: none under 8 eV (a zero at 1.59 eV is too damped) across c and 1.69 eV along c.", "Up to 8 eV, the mean ε₂ of the transitions between bands has a local peak of 8.6 at 5.6 eV. It is already over 1 at 0.3 eV, the lowest energy that is looked at, so no onset is given. But it falls under 1 higher up. Counting only energies below 5 eV, it stays there longest from 1.18 eV, and that stretch ends at 1.44 eV. A clear window, in which it stays under 1 just above the plasmon, is looked for only where the plasmon lies under 5 eV.", "Between 0.5 and 5 eV, a small sphere of it in water absorbs with its most prominent peak at 1.40 eV, where its cross-section for each volume is 80 μm² per μm³ and ε is −3.4 + 1.6i for the polarisation that absorbs most. The sphere's plasmon needs ε₁ near −3.5 and a small ε₂.", "From 7.24 eV to 7.59 eV, ε₁ is negative for one polarisation and positive for another, and that is the widest of several such stretches. But to count as hyperbolic it has to be larger in size than ε₂ in both, and no such range is 0.05 eV wide. Within that stretch it comes nearest at 7.32 eV, where ε is −0.57 + 5.7i across c and 0.54 + 5.5i along c.", "The remaining notes are on the crystal's structure and ground state.", "The crystal lies 10 meV per atom above another structure of this formula, one built by analogy with a form of Sm₂AsSe, in space group R-3m."]}, "run_times": {"this_property": ["r²SCAN single point with independent-particle optics (4 atoms, 640 k-points, 320-point k-mesh for the optics, 66 bands, k·p interpolation between the k-points): 35 s on 4 vCPUs (Intel Xeon)."]}}